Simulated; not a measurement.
{"formula": "C24H16Cd2N18", "space_group": "P-1", "property": "effective masses", "method": {"name": "r²SCAN+rVV10 without spin–orbit coupling or phonons, as the bare bands' conductivity masses, averaged over each edge's carriers at 300 K", "program": "The DFT code and BoltzTraP2 26.3.1"}, "notes": ["A carrier's mass is the harmonic mean over directions.", "The distance to the next band is the least at one k-point, among the states within 0.1 eV of the edge.", "A density-of-states mass gives the effective density of states at 300 K, and can lie under the conductivity mass where a band isn't parabolic.", "Values are capped at 50 mₑ. A heavier mass is only rough, and the interpolation's noise can make it far too light.", "Coordinates of k are in the reciprocal axes of the conventional cell.", "The remaining notes are on the crystal's structure and ground state.", "r²SCAN makes azides too stable beside N₂. So an azide can seem stable though the real one would release energy by giving off N₂.", "The gap in r²SCAN+rVV10 is typically 20 to 30% too narrow, by our tests."], "caution": "Some of these results are doubtful; see the notes after them.", "structure": {"cell": {"a": 7.874, "b": 8.635, "c": 9.943, "alpha": 76.7, "beta": 73.88, "gamma": 82.66}, "sites": [["Cd", "2i", 0.2061, 0.3725, 0.469], ["C", "2i", 0.0326, 0.1047, 0.3708], ["C", "2i", 0.0871, 0.1962, 0.1014], ["C", "2i", 0.0951, 0.2191, 0.2337], ["C", "2i", 0.1069, -0.0018, 0.5879], ["C", "2i", 0.1613, 0.3052, 0.9789], ["C", "2i", 0.2493, 0.4444, 0.1268], ["C", "2i", 0.2441, 0.4317, 0.9915], ["C", "2i", 0.2418, 0.007, 0.6643], ["C", "2i", 0.2983, 0.8764, 0.7567], ["C", "2i", 0.4475, 0.1605, 0.6871], ["C", "2i", 0.4317, 0.8921, 0.818], ["C", "2i", 0.4915, 0.9633, 0.2172], ["N", "2i", 0.0811, 0.6422, 0.3884], ["N", "2i", 0.1066, 0.7282, 0.2734], ["N", "2i", 0.1306, 0.0985, 0.4617], ["N", "2i", 0.1328, 0.8131, 0.1619], ["N", "2i", 0.1765, 0.3415, 0.2446], ["N", "2i", 0.2357, 0.5277, 0.6402], ["N", "2i", 0.3168, 0.1474, 0.6299], ["N", "2i", 0.3786, 0.5441, 0.646], ["N", "2i", 0.4821, 0.4414, 0.3379], ["H", "2i", 0.0281, 0.0935, 0.0936], ["H", "2i", 0.1537, 0.291, 0.8754], ["H", "2i", 0.2388, 0.7643, 0.779], ["H", "2i", 0.3165, 0.5384, 0.1419], ["H", "2i", 0.307, 0.5176, 0.8991], ["H", "2i", 0.3858, 0.945, 0.1732], ["H", "2i", 0.4756, 0.7919, 0.8913], ["H", "2i", 0.5062, 0.2746, 0.6557]], "relaxed_in": "r²SCAN+rVV10", "starting_structure": "a measured one from the Crystallography Open Database"}, "values": {"electron_mass_mₑ": 4.8, "electron_masses_by_direction_mₑ": {"at 9° from a": 2.2, "at 17° from [01−1]": 6.3, "at 17° from [011]": "over 50"}, "electron_mass_within_layers_mₑ": 3.9, "electron_density_of_states_mass_mₑ": 6.5, "effective_density_of_conduction_states_at_300_K_per_cm3": 4.1e+20, "conduction_bottom_at": "Γ", "distance_to_the_next_conduction_band_eV": 0.07, "hole_mass_mₑ": 29, "hole_masses_by_direction_mₑ": {"at 17° from [101]": 16, "at 5° from [10−1]": 27, "at 7° from the normal to the ac plane": "over 50"}, "hole_mass_within_layers_mₑ": 32, "hole_density_of_states_mass_mₑ": 13, "effective_density_of_valence_states_at_300_K_per_cm3": 1.2e+21, "valence_top_at": "near k = (−0.32, 0.3, 0.01)", "distance_to_the_next_valence_band_eV": 0.03}, "ground_state": {"method": "r²SCAN+rVV10", "program": "dft", "energy_above_hull_meV_per_atom": 294, "magnetic_order": "none"}, "notes_on_the_results": {"notes": ["Electrons, whose edge lies at Γ: 2.19 mₑ at 9° from a, 6.28 at 17° from [01−1] and 180 at 17° from [011], with a harmonic mean of 4.82. Within the layers the mass runs from 2.21 mₑ at 3° from a to 18.3 at 4° from b, with a harmonic mean of 3.94. Their density-of-states mass, with all bands and valleys, is 6.46 mₑ. At the edge's own wavevector, the next band lies 0.21 eV higher. Among the states within 0.1 eV of the edge, that vertical distance falls to about 0.07 eV.", "Holes, whose edge lies at a point near k = (−0.32, 0.3, 0.01): 16.5 mₑ at 17° from [101], 27.4 at 5° from [10−1] and 200 at 7° from the normal to the ac plane, with a harmonic mean of 29.3. Within the layers the mass runs from 17.6 mₑ at 8° from a to 160 at 14° from the normal to the ac plane, with a harmonic mean of 31.8, or 26.1 with the heavier counted as 50. Their density-of-states mass, with all bands and valleys, is 13.5 mₑ. At the edge's own wavevector, the next band lies 0.12 eV lower. Among the states within 0.1 eV of the edge, that vertical distance falls to about 0.03 eV.", "HSE06 puts the conduction bottom at zone-boundary point k = (0, 0.5, 0.5), so the electrons' masses may differ from these.", "The remaining notes are on the crystal's structure and ground state.", "Its volume ends 6% smaller than in the measured structure from which it began. The calculation leaves out thermal and zero-point expansion."], "on_the_method": {"known_error": "We have no test on bands as narrow as its electrons' and holes', whose masses depend strongly on the functional, and whose real carriers often hop as small polarons."}}, "run_times": {"this_property": ["r²SCAN+rVV10 single point with band energies, 6 runs (60 atoms, 18 k-points): from 12 s (bands at 1 k-point) to 55 s (bands at 320 k-points) on 16 vCPUs (AMD EPYC), summing to 3.5 min.", "BoltzTraP2, band interpolation and Boltzmann transport (60 atoms, 8 bands, 320 irreducible k-points): 6 s on 4 vCPUs (AMD EPYC).", "Together these used 56 vCPU-minutes."]}}